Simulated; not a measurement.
{"formula": "WOCl3", "space_group": "P4_2/mnm", "property": "altermagnetism and spin splitting", "method": {"name": "r²SCAN+U+rVV10 (U = 3 eV on W)", "program": "dft", "known_error": "Its classing of a given order agreed with a second analysis for all 137 antiferromagnets in our tests, and r²SCAN overstated the largest splitting by 40% in the one metal that we set against photoemission (Yang et al., arXiv:2405.12575)."}, "notes": ["These values belong to the calculated collinear order, which may well not be the real one, and another order would have others.", "A mean splitting is over a k-mesh with points where symmetry allows no splitting, which in our tests made it typically 5% too low, and can hide most of a small one.", "The remaining notes are on the crystal's structure and ground state.", "The magnetic orders were compared without spin–orbit coupling, which is strong on W, and can change which is lowest.", "r²SCAN+U+rVV10 can choose the wrong magnetic order, or give one to a crystal that really has none.", "A U can give moments to a compound with one d electron that really has none, as it does the metal SrVO₃, and VO₂, whose ions really pair."], "caution": "Some of these results are doubtful; see the notes after them.", "values": {"is_altermagnet": true, "largest_spin_moment_within_a_sphere_μB": 0.4, "wave_type": "d", "mean_splitting_in_the_top_1_eV_of_filled_states_eV": 0.008, "mean_splitting_in_the_bottom_1_eV_of_empty_states_eV": 0.002, "largest_splitting_in_those_filled_states_eV": 0.032, "is_clearly_below_other_sorts_of_order": false, "best_other_order_less_best_altermagnet_meV_per_magnetic_atom": 0.3}, "structure": {"cell": {"a": 10.888, "c": 3.736}, "sites": [["W", "4f", 0.1213, 0.1213, 0], ["O", "4g", 0.391, 0.609, 0], ["Cl", "4g", 0.1086, 0.8914, 0], ["Cl", "8i", 0.1122, 0.3306, 0]], "relaxed_in": "r²SCAN+U+rVV10 (U = 3 eV on W)", "starting_structure": "a calculated one from the Materials Project"}, "ground_state": {"method": "r²SCAN+U+rVV10", "program": "dft", "energy_above_hull_meV_per_atom": 0, "magnetic_order": "antiferromagnetic", "kind_of_order_is_decided_in_this_method": false}, "notes_on_the_results": {"notes": ["In the calculated order, spins are parallel out to 5.28 Å, and opposed in all of the W–W pairs at 6.40 Å and in none at 7.47 Å. The real crystal's pattern can be another.", "It is an altermagnet, of d-wave type. No translation or inversion takes one spin's atoms to the other's, but a fourfold screw rotation does. So the two spins' bands are split, with a sign that changes across two surfaces through Γ. Of the orders that were searched, the best that isn't an altermagnet lies within 1 meV per W of it, which is too close to rank. That compares the best order of each sort on the structure and k-points of the search's rougher runs, and so leaves out what each gains by relaxing. An order that alternates from cell to cell is no altermagnet. For each of the 5 distinct ways to double the cell, the one that is most like this order was also run, with no atom moved from this order's own relaxed structure. The lowest of those, which alternates across the (100) planes, lies within 1 meV per W of it, which is too close to rank. The energy that is given for the best other order counts the lowest of the doubled cells too.", "The splittings leave out spin–orbit coupling, and are between each band and the same band of the other spin at its k-point. The largest splitting found in the top 1 eV of the filled states is 0.032 eV, between −0.17 and −0.14 eV from the valence top, at a point near k = (0.17, 0.17, 0). Bands are paired in order of energy, which understates a splitting where they cross. Here k is in the reciprocal axes of the conventional cell. Spin–orbit coupling can quench or turn the moments of W, so the real order is unsure.", "The remaining notes are on the crystal's structure and ground state.", "The magnetic order is undecided, since the lowest states are too close to rank with confidence.", "The gap depends on the order: in r²SCAN+U+rVV10 and on the same k-points, another state, with a net moment of 1.0 μB per formula unit, has a gap that is 0.38 eV narrower.", "The gap in r²SCAN+U+rVV10 may be too narrow, but a U on Mo or W can also open a gap in a crystal that is really a metal."]}, "run_times": {"this_property": ["r²SCAN+U+rVV10 single point, 6 runs (spin-polarised): from 11 s (20 atoms, 48 k-points) to 35 s (40 atoms, 24 k-points) on 16 vCPUs (AMD EPYC), summing to 2.4 min."]}}